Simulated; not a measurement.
{"formula": "LiBa4Ta3O12", "space_group": "P6_3mc", "property": "relaxed structure and ground state", "method": {"name": "B3LYP", "program": "dft", "in_general": "The crystal is relaxed with density functional theory in a plane-wave PAW code, using B3LYP, a hybrid functional that was fitted to molecules, with a fifth of exact exchange, with spin. DFT starts from a learned potential's guess (PET-MAD or PET-OMat) where that lies near the starting structure, and from the starting structure too where the guess goes far. A few collinear magnetic orders are tried wherever a moment survives, and the relaxation keeps the starting symmetry unless such an order lowers it. All this is at 0 K, for perfectly ordered crystals, without zero-point energy, spin–orbit coupling, a Hubbard U or long-range dispersion forces. Here r²SCAN relaxes each crystal first and searches its magnetic orders. B3LYP then relaxes it again on a coarser k-mesh, and its energy is corrected to the usual mesh by the change that r²SCAN shows between the two. In HSE06, where we tested it, that leaves an error of about 2 meV per atom in an insulator, and up to 20 in a metal. Where both functionals give a crystal no moments and a gap of over 0.15 eV, and r²SCAN shows that the coarser mesh displaces its structure, that is corrected in the same way."}, "values": {"volume_Å3_per_atom": 14.35, "density_g_per_cm3": 7.47, "formation_energy_eV_per_atom": -3.235, "band_gap_eV": 5.03, "least_direct_gap_eV": 5.03, "magnetic_order": "none"}, "structure": {"cell": {"a": 5.852, "c": 19.35}, "sites": [["Li", "2a", 0, 0, 0.0267], ["Ba", "2a", 0, 0, 0.1869], ["Ba", "2b", "1/3", "2/3", 0.0426], ["Ba", "2b", "1/3", "2/3", 0.4412], ["Ba", "2b", "1/3", "2/3", 0.8201], ["Ta", "2a", 0, 0, 0.3796], ["Ta", "2b", "1/3", "2/3", 0.25], ["Ta", "2b", "1/3", "2/3", 0.624], ["O", "6c", 0.1698, 0.8302, 0.3104], ["O", "6c", 0.1744, 0.8256, 0.5725], ["O", "6c", 0.1581, 0.8419, 0.9309], ["O", "6c", 0.4984, 0.5016, 0.1933]], "relaxed_in": "B3LYP", "starting_structure": "a measured one from the Crystallography Open Database", "before_relaxation": {"space_group": "P6_3mc", "cell": {"a": 5.802, "c": 19.085}, "sites": [["Li", "2a", 0, 0, 0], ["Ba", "2a", 0, 0, 0.1875], ["Ba", "2b", "1/3", "2/3", 0.0625], ["Ba", "2b", "1/3", "2/3", 0.4375], ["Ba", "2b", "1/3", "2/3", 0.8125], ["Ta", "2a", 0, 0, 0.375], ["Ta", "2b", "1/3", "2/3", 0.25], ["Ta", "2b", "1/3", "2/3", 0.625], ["O", "6c", 0.1667, 0.8333, 0.3125], ["O", "6c", 0.1667, 0.8333, 0.5625], ["O", "6c", 0.1667, 0.8333, 0.9375], ["O", "6c", 0.5, 0.5, 0.1875]]}}, "measured": ["The calculation began from the structure of COD 1528754 (Negas et al., Journal of Solid State Chemistry, 1973)."], "notes_on_the_results": {"notes": ["Relaxed LiBa₄Ta₃O₁₂: space group P6_3mc, 40 atoms in the primitive cell, 14.35 Å³ per atom, 7.47 g/cm³", "Neighbours: Li has 6 O (3 at 1.98 and 3 at 2.45 Å) [LiO₆ octahedron, uneven bonds, angles 69 to 101°]. Ba1 and Ba4 have 12 O at 2.78 to 2.99 Å [BaO₁₂ cuboctahedron]. Ba2 has 12 O (3 at 2.80, 6 at 2.98 and 3 at 3.36 Å) [BaO₁₂ cuboctahedron]. Ba3 has 12 O (6 at 2.93, 3 at 3.01 and 3 at 3.03 Å) [BaO₁₂ anticuboctahedron]. Ta1 and Ta3 have 6 O (3 at 1.89 and 3 at 2.17 to 2.18 Å) [TaO₆ octahedron, uneven bonds, angles 86 to 95°]. Ta2 has 6 O (3 at 2.00 and 3 at 2.03 Å) [TaO₆ octahedron]. O1 has 2 Ta at 2.03 and 2.18 Å (177° apart) and 4 Ba (2 at 2.93, 1 at 2.95 and 1 at 3.03 Å). O2 has 1 Ta at 1.89 Å, 1 Li at 1.98 Å and 4 Ba (1 at 2.83, 2 at 2.98 and 1 at 3.01 Å). O3 has 1 Ta at 1.89 Å, 1 Li at 2.45 Å and 4 Ba (1 at 2.78, 1 at 2.80 and 2 at 2.93 Å). O4 has 2 Ta at 2.00 and 2.17 Å (175° apart) and 4 Ba (2 at 2.93, 1 at 2.99 and 1 at 3.36 Å). The shortest Li–Ta distance is 2.85 Å, Li–Ba 3.10 Å, Ba–Ta 3.54 Å and Ba–Ba 3.91 Å.", "DFT ends in this structure both from the starting structure and from a learned potential's guess.", "Formation energy: −3.235 eV per atom, from bcc Li (space group Im-3m), bcc Ba (space group Im-3m), bcc Ta (space group Im-3m) and O₂ molecules.", "Magnetism: no moments.", "r²SCAN had relaxed the crystal to 13.93 Å³ per atom.", "Band gap (B3LYP): 5.03 eV, direct, at Γ. On this structure r²SCAN's gap is 3.70 eV, and direct."]}, "run_times": {"this_calculation": ["The learned potential PET-MAD, first guess at the structure, which DFT may not use (40 atoms): 11 s on 4 vCPUs (Intel Xeon).", "r²SCAN single point, 4 runs (40 atoms): from 24 s (98 k-points) to 35 s (32 k-points, spin-polarised) on 16 vCPUs, summing to 1.9 min.", "r²SCAN single point (40 atoms, 9 k-points): 20 s on 4 vCPUs (AMD EPYC).", "r²SCAN relaxation, 2 runs (40 atoms): 11 s (16 k-points, 7 steps) and 37 s (32 k-points, 8 steps) on 16 vCPUs (AMD EPYC).", "B3LYP relaxation (40 atoms, 9 k-points, 8 steps): 87 s on 16 vCPUs (AMD EPYC).", "r²SCAN single point with band energies (40 atoms, 32 k-points, bands at 40 k-points): 25 s on 16 vCPUs (AMD EPYC).", "r²SCAN single point with band energies (40 atoms, 32 k-points, bands at 3 k-points): 26 s on 4 vCPUs (AMD EPYC).", "B3LYP single point (40 atoms, 16 k-points): 32 s on 16 vCPUs (AMD EPYC).", "Together these used 85 vCPU-minutes."]}}